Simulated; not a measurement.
{"formula": "Cu2MgSiS4", "space_group": "Pmn2_1", "property": "thermal expansion", "method": {"name": "the quasi-harmonic approximation to first order (Grüneisen's relation), by finite displacements in r²SCAN", "program": "The DFT code for the forces and stresses, with our own scripts for the phonons and their sums", "known_error": "In our test of r²SCAN on 31 insulators without moments, mostly simple and all bonded in three dimensions, the mean coefficient near 300 K was typically 9% from the measured one, and nine in ten were within 20%, while the seven whose axes were compared, all uniaxial, were typically 1 × 10⁻⁶/K off along an axis and 4 at worst, which a crystal that expands more may exceed."}, "notes": ["The phonons are frozen waves at 4 special wavevectors, in supercells of up to 32 atoms, with the crystal pulled and pushed by up to 0.8%.", "The modes and the stiffness are kept as at 0 K, so above 300 K a real crystal's coefficient usually rises further than these do.", "The full quasi-harmonic approximation, which lets the crystal soften as it swells and here, as a simplification, takes each frequency as a straight line in the strain, tends to overshoot in insulators.", "The listed modes are at the volume of 0 K, and their Grüneisen parameters are for pressure from all sides. A single mode's is less sure than a group's, above all at a low frequency.", "Left out are defects, melting and other changes of phase, and any anharmonicity beyond the modes' shift with strain.", "A mean coefficient is over the directions, and at one temperature unless a range is named. The bulk moduli are Reuss's bound. Those at 0 and 300 K are the static lattice's at those temperatures' volumes, so they have only the softening that comes from swelling. The modes are grouped by frequency, and their Grüneisen parameters are weighted by heat capacity. Those, the thermal pressures and any compliances are at the volume of 0 K with zero-point motion, and the mean coefficient is the thermal pressure over three times the modulus there.", "Wavevectors q are in the reciprocal axes of the conventional cell.", "The remaining notes are on the crystal's structure and ground state.", "r²SCAN puts Cu's and Ag's filled d levels too high, so such a compound's gap is typically 0.6 to 1.1 eV too narrow, and can close."], "caution": "Some of these results are doubtful; see the notes after them.", "structure": {"cell": {"a": 7.543, "b": 6.406, "c": 6.17}, "sites": [["Cu", "4b", 0.2479, 0.1766, 0], ["Mg", "2a", 0, 0.3439, 0.4897], ["Si", "2a", 0, 0.678, 0.9919], ["S", "2a", 0, 0.3587, 0.889], ["S", "2a", 0, 0.6953, 0.3389], ["S", "4b", 0.2284, 0.8379, 0.8691]], "relaxed_in": "r²SCAN", "starting_structure": "a measured one from the Crystallography Open Database"}, "values": {"mean_linear_expansion_at_300_K_1e-6_per_K": 9.6, "expansion_by_axis_at_300_K_1e-6_per_K": {"a": 8.9, "b": 12.7, "c": 7.1}, "thermal_pressure_by_axis_at_300_K_MPa_per_K": {"a": 2.2, "b": 2.4, "c": 2.1}, "compliances_at_0_K_per_TPa": {"S11": 11.8, "S22": 12.3, "S33": 8.54, "S12": -5.14, "S13": -2.55, "S23": -2.15}, "mean_linear_expansion_by_temperature_1e-6_per_K": {"100 K": null, "200 K": 8.1, "300 K": 9.6, "400 K": 10.2, "500 K": 10.6, "700 K": 10.9, "1000 K": 11.0, "1300 K": 11.1}, "mean_linear_expansion_from_300_to_1000_K_1e-6_per_K": 10.7, "fully_quasi_harmonic_expansion_at_300_K_1e-6_per_K": 10.0, "mean_gruneisen_parameter_at_300_K": 1.16, "mean_frequency_by_third_of_the_modes_cm-1": {"lowest": 96, "middle": 235, "highest": 403}, "gruneisen_parameter_by_third_of_the_modes": {"lowest": 0.6, "middle": 1.6, "highest": 1.3}, "part_of_mean_expansion_by_third_of_the_modes_1e-6_per_K": {"lowest": 1.9, "middle": 4.6, "highest": 3.1}, "thermal_pressure_at_300_K_MPa_per_K": 2.2, "zero_point_swelling_percent_of_volume": 0.65, "volume_at_300_K_Å3_per_atom": 18.85, "density_at_300_K_g_per_cm3": 3.39, "static_bulk_modulus_GPa": 80, "bulk_modulus_at_0_K_GPa": 78, "bulk_modulus_at_300_K_GPa": 76, "heat_capacity_at_constant_pressure_at_300_K_J_per_K_mol_atoms": 22.0, "specific_heat_at_300_K_J_per_g_K": 0.571, "calculated_wavevectors": [{"at": "q = (1/2, 0, 0)", "percent_of_zone": 25.0, "modes_as_cm-1_and_gruneisen_parameter": [[58, -0.2], [58, -0.2], [59, -0.2], [59, -0.2], [86, 0.9], [86, 0.9], [88, 0.8], [88, 0.8], [90, 1.1], [90, 1.1], [107, 1.4], [107, 1.4], [130, 0.8], [130, 0.8], [139, 0.9], [139, 0.9], [176, 1.13], [176, 1.13], [178, 1.69], [178, 1.69], [202, 1.27], [202, 1.27], [225, 1.46], [225, 1.46], [252, 1.69], [252, 1.69], [257, 2.04], [257, 2.04], [285, 1.79], [285, 1.79], [290, 1.6], [290, 1.6], [305, 1.39], [305, 1.39], [322, 1.8], [322, 1.8], [346, 1.55], [346, 1.55], [353, 1.51], [353, 1.51], [388, 1.14], [388, 1.14], [493, 1.09], [493, 1.09], [500, 1.12], [500, 1.12], [518, 1.0], [518, 1.0]]}, {"at": "q = (1/2, 1/2, 0)", "percent_of_zone": 25.0, "modes_as_cm-1_and_gruneisen_parameter": [[68, 0.0], [68, 0.0], [72, 0.2], [72, 0.2], [76, 0.2], [76, 0.2], [85, 0.2], [85, 0.2], [99, 1.6], [99, 1.6], [107, 1.8], [107, 1.8], [124, 0.5], [124, 0.5], [142, 1.0], [142, 1.0], [179, 0.87], [179, 0.87], [191, 1.4], [191, 1.4], [202, 1.65], [202, 1.65], [222, 1.4], [222, 1.4], [244, 2.04], [244, 2.04], [266, 1.78], [266, 1.78], [281, 1.78], [281, 1.78], [290, 1.61], [290, 1.61], [298, 1.46], [298, 1.46], [324, 1.82], [324, 1.82], [342, 1.6], [342, 1.6], [347, 1.49], [347, 1.49], [390, 1.17], [390, 1.17], [493, 1.11], [493, 1.11], [497, 1.09], [497, 1.09], [526, 0.97], [526, 0.97]]}, {"at": "q = (1/2, 0, 1/2)", "percent_of_zone": 25.0, "modes_as_cm-1_and_gruneisen_parameter": [[69, -0.1], [69, -0.1], [76, 0.6], [76, 0.6], [81, 0.4], [81, 0.4], [85, -0.1], [85, -0.1], [91, 0.7], [91, 0.7], [105, 1.7], [105, 1.7], [122, 0.0], [122, 0.0], [142, 1.0], [142, 1.0], [180, 1.42], [180, 1.42], [194, 1.23], [194, 1.23], [200, 1.39], [200, 1.39], [212, 1.96], [212, 1.96], [258, 2.24], [258, 2.24], [267, 1.65], [267, 1.65], [287, 1.7], [287, 1.7], [288, 1.84], [288, 1.84], [293, 1.39], [293, 1.39], [332, 1.67], [332, 1.67], [341, 1.38], [341, 1.38], [348, 1.57], [348, 1.57], [392, 1.18], [392, 1.18], [498, 1.05], [498, 1.05], [504, 1.06], [504, 1.06], [516, 0.99], [516, 0.99]]}, {"at": "q = (1/2, 1/2, 1/2)", "percent_of_zone": 25.0, "modes_as_cm-1_and_gruneisen_parameter": [[71, 0.1], [71, 0.1], [80, 0.5], [80, 0.5], [82, 0.3], [82, 0.3], [86, 0.4], [86, 0.4], [95, 0.4], [95, 0.4], [103, 1.7], [103, 1.7], [122, -0.1], [122, -0.1], [141, 0.9], [141, 0.9], [185, 1.06], [185, 1.06], [197, 1.3], [197, 1.3], [202, 1.68], [202, 1.68], [218, 1.89], [218, 1.89], [259, 2.17], [259, 2.17], [265, 1.6], [265, 1.6], [279, 1.8], [279, 1.8], [287, 1.74], [287, 1.74], [296, 1.45], [296, 1.45], [325, 1.78], [325, 1.78], [338, 1.5], [338, 1.5], [350, 1.51], [350, 1.51], [392, 1.2], [392, 1.2], [502, 1.03], [502, 1.03], [509, 1.01], [509, 1.01], [514, 1.03], [514, 1.03]]}]}, "measured": ["Measured: density 3.392 g/cm³ (orthorhombic, from X-ray cell).", "Measured: volume 18.83 Å³/atom (293 K, diffraction)."], "ground_state": {"method": "r²SCAN", "program": "dft", "energy_above_hull_meV_per_atom": 2, "magnetic_order": "none"}, "notes_on_the_results": {"notes": ["As a check, a set that samples the zone more coarsely (one special wavevector, in a supercell of 32 atoms) gives a mean coefficient of 9.4 × 10⁻⁶/K and a mean Grüneisen parameter of 1.14, both at 300 K. Along an axis the two sets' coefficients differ by up to 1.0 × 10⁻⁶/K. Both sets were chosen by the learned potentials PET-OMAD and PET-MAD, which give 8.8 and 8.5 × 10⁻⁶/K for the mean coefficient at 300 K, on structures that the potentials relaxed and DFT didn't.", "At 100 K these wavevectors give a mean coefficient of 4.3 × 10⁻⁶/K, which may be far off and isn't counted as a result, since they stand poorly for the lowest modes.", "In the coarser set of wavevectors, the Grüneisen parameters of the groups of modes differ by up to 0.08, and their mean frequencies by up to 1%.", "Modes with a negative Grüneisen parameter cancel under 1% of what the rest adds to the mean coefficient. In the coarser set that share is 1%.", "In DFT the crystal has no imaginary mode at the wavevectors that were calculated for these numbers, near the volume that zero-point motion gives it. It is stable throughout the zone in the learned potentials PET-OMAD, PET-MAD and PET-OMat, on structures that the potentials relaxed and DFT didn't.", "A separate calculation of its harmonic spectrum, by frozen waves, found no imaginary mode at its own wavevectors."]}, "run_times": {"this_property": ["The learned potential PET-OMAD, relaxation, and quasi-harmonic phonons in supercells (16-atom unit cell): 2.8 min on 4 vCPUs (AMD EPYC).", "The learned potential PET-MAD, relaxation, and quasi-harmonic phonons in supercells (16-atom unit cell): 3.7 min on 4 vCPUs (AMD EPYC).", "The learned potential PET-OMat, relaxation, and quasi-harmonic phonons in supercells (16-atom unit cell): 2.3 min on 4 vCPUs (AMD EPYC).", "r²SCAN single point, 42 runs (16 atoms, 72 k-points): 15 to 27 s each on 4 vCPUs (AMD EPYC), summing to 14 min.", "r²SCAN single point, 288 runs (32 atoms): from 16 s (36 k-points) to 39 s (45 k-points) on 16 vCPUs, summing to 2.1 h.", "Together these used 34 vCPU-hours."]}}